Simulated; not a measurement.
{"formula": "Ba3Ta4O12", "space_group": "Im-3m", "property": "phonon spectrum", "method": {"name": "harmonic phonons by finite displacements in r²SCAN", "program": "The DFT code for the forces and phonopy 4.13 for the interpolation, with our own scripts for the force constants and sums", "known_error": "In our tests on crystals that r²SCAN makes metals without moments, the entropy at 298 K was typically 2% from the measured one and at worst 13% too low (13 crystals), the highest optical frequency at Γ, without any longitudinal shift, typically 4% and at worst 14% (14), and the zone's boundary wasn't tested."}, "notes": ["The force constants are from frozen waves at 3 distinct wavevectors, on a superlattice that is at least 14 Å across.", "The electrons are smeared by 0.15 eV, which weakens any anomaly that comes from the Fermi surface.", "The sums over the modes are given whether or not the crystal survives to each temperature, and leave out anharmonicity, thermal expansion and the electrons' part.", "The k-points can move a metal's low modes far: in our tests a denser mesh raised one by half in one metal, and made a large imaginary one real in another.", "An instability that the Fermi surface causes between the calculated wavevectors could be missed, as could a weak one to a uniform strain.", "The Debye temperature is that of a Debye spectrum with the same mean frequency, and can lie far from the usual one, which rests on the sound waves.", "The dispersion's lines are in the reciprocal axes of the conventional cell, and run from Γ up to the wave that doubles the primitive cell. A point with * is interpolated, which is least sure for the lowest branches, and can make a real mode imaginary.", "The values leave out spin–orbit coupling."], "caution": "Some of these results are doubtful; see the notes after them.", "values": {"has_imaginary_modes": false, "highest_frequency_cm-1": 803, "optical_frequencies_at_gamma_cm-1": [90, 95, 95, 95, 115, 115, 115, 124, 124, 135, 135, 135, 195, 195, 203, 206, 206, 206, 242, 242, 242, 304, 304, 304, 328, 328, 328, 343, 343, 343, 350, 350, 350, 390, 390, 390, 392, 392, 392, 446, 457, 457, 465, 508, 508, 544, 544, 544, 600, 600, 600, 733, 733, 733], "frequencies_at_zone_boundary_cm-1": {"N": [79, 81, 89, 96, 96, 106, 117, 118, 125, 127, 129, 151, 155, 156, 165, 180, 181, 184, 202, 206, 206, 236, 243, 274, 278, 287, 287, 290, 293, 306, 311, 330, 335, 336, 343, 349, 375, 389, 394, 402, 406, 415, 418, 439, 450, 519, 519, 550, 566, 569, 570, 576, 580, 593, 609, 712, 714], "H": [87, 87, 87, 109, 109, 109, 112, 112, 112, 113, 113, 113, 143, 143, 143, 179, 190, 190, 190, 206, 206, 241, 241, 241, 311, 311, 311, 332, 332, 332, 337, 337, 337, 338, 338, 338, 338, 338, 382, 429, 429, 429, 447, 470, 470, 510, 510, 510, 533, 533, 533, 618, 618, 655, 655, 655, 803]}, "dispersion_cm-1": {"(ζ, 0, 0)": {"ζ = 0": [0, 0, 0, 90, 95, 95, 95, 115, 115, 115, 124, 124, 135, 135, 135, 195, 195, 203, 207, 207, 207, 242, 242, 242, 304, 304, 304, 328, 328, 328, 343, 343, 343, 350, 350, 350, 390, 390, 390, 392, 392, 392, 446, 457, 457, 465, 508, 508, 544, 544, 544, 600, 600, 600, 733, 733, 733], "ζ = 1/2*": [60, 60, 97, 97, 98, 99, 112, 117, 121, 121, 126, 128, 128, 159, 175, 175, 181, 196, 198, 211, 217, 217, 252, 267, 281, 281, 302, 302, 319, 325, 325, 336, 336, 340, 340, 361, 361, 374, 384, 391, 415, 415, 438, 451, 460, 494, 528, 528, 531, 566, 566, 575, 583, 610, 678, 678, 767], "ζ = 1": [87, 87, 87, 109, 109, 109, 112, 112, 112, 113, 113, 113, 143, 143, 143, 179, 190, 190, 190, 206, 206, 241, 241, 241, 311, 311, 311, 332, 332, 332, 337, 337, 337, 338, 338, 338, 338, 338, 382, 429, 429, 429, 447, 470, 470, 510, 510, 510, 533, 533, 533, 618, 618, 655, 655, 655, 803]}, "(ζ, ζ, 0)": {"ζ = 0": [0, 0, 0, 90, 95, 95, 95, 115, 115, 115, 124, 124, 135, 135, 135, 195, 195, 203, 207, 207, 207, 242, 242, 242, 304, 304, 304, 328, 328, 328, 343, 343, 343, 350, 350, 350, 390, 390, 390, 392, 392, 392, 446, 457, 457, 465, 508, 508, 544, 544, 544, 600, 600, 600, 733, 733, 733], "ζ = 1/4*": [44, 54, 87, 95, 96, 98, 103, 114, 116, 118, 131, 136, 136, 142, 146, 193, 194, 195, 206, 209, 218, 228, 235, 244, 299, 301, 311, 316, 317, 317, 330, 331, 333, 334, 342, 344, 377, 384, 392, 393, 400, 401, 441, 453, 453, 492, 530, 534, 535, 545, 551, 586, 592, 598, 692, 723, 725], "ζ = 1/2": [79, 81, 89, 96, 96, 106, 117, 118, 125, 127, 129, 151, 155, 156, 165, 180, 181, 184, 202, 206, 206, 236, 243, 274, 278, 287, 287, 290, 293, 306, 311, 330, 335, 336, 343, 349, 375, 389, 394, 402, 406, 415, 418, 439, 450, 519, 519, 550, 566, 569, 570, 576, 580, 593, 609, 712, 714]}, "(ζ, ζ, ζ)": {"ζ = 0": [0, 0, 0, 90, 95, 95, 95, 115, 115, 115, 124, 124, 135, 135, 135, 195, 195, 203, 207, 207, 207, 242, 242, 242, 304, 304, 304, 328, 328, 328, 343, 343, 343, 350, 350, 350, 390, 390, 390, 392, 392, 392, 446, 457, 457, 465, 508, 508, 544, 544, 544, 600, 600, 600, 733, 733, 733], "ζ = 1/2*": [91, 91, 94, 108, 108, 108, 110, 110, 110, 147, 147, 147, 167, 181, 181, 181, 182, 182, 185, 185, 185, 257, 257, 257, 277, 277, 284, 290, 290, 290, 292, 292, 292, 377, 377, 382, 382, 382, 392, 392, 392, 419, 424, 424, 424, 550, 550, 550, 566, 566, 572, 572, 572, 605, 646, 646, 646], "ζ = 1": [87, 87, 87, 109, 109, 109, 112, 112, 112, 113, 113, 113, 143, 143, 143, 179, 190, 190, 190, 206, 206, 241, 241, 241, 311, 311, 311, 332, 332, 332, 337, 337, 337, 338, 338, 338, 338, 338, 382, 429, 429, 429, 447, 470, 470, 510, 510, 510, 533, 533, 533, 618, 618, 655, 655, 655, 803]}}, "density_of_states": {"bin_width_cm-1": 50, "percent_of_modes": [0, 8, 15, 9, 7, 7, 14, 9, 7, 2, 7, 7, 2, 2, 2, 1, 0]}, "mean_frequency_cm-1": 320, "mean_frequency_by_element_cm-1": {"Ba": 120, "Ta": 177, "O": 418}, "debye_temperature_of_the_mean_frequency_K": 614, "widest_gap_cm-1": 0, "zero_point_energy_meV_per_atom": 59.5, "vibrational_free_energy_meV_per_atom": {"50 K": 59, "100 K": 58, "200 K": 47, "298 K": 29, "600 K": -64, "1000 K": -244}, "vibrational_entropy_J_per_K_mol_atoms": {"50 K": 1.4, "100 K": 5.4, "200 K": 14.1, "298 K": 21.4, "600 K": 36.8, "1000 K": 49.0}, "isochoric_heat_capacity_J_per_K_mol_atoms": {"50 K": 3.3, "100 K": 8.8, "200 K": 16.3, "298 K": 20.0, "600 K": 23.5, "1000 K": 24.4}, "isochoric_specific_heat_at_298_K_J_per_g_K": 0.286, "mean_on_site_force_constant_N_per_m": {"Ba": 127, "Ta": 398, "O": 184}, "rms_displacement_along_one_axis_at_298_K_Å": {"Ba": 0.069, "Ta": 0.05, "O": 0.073}, "rms_displacement_along_one_axis_at_0_K_Å": {"Ba": 0.033, "Ta": 0.025, "O": 0.054}}, "structure": {"cell": {"a": 8.09}, "sites": [["Ba", "6b", 0, 0.5, 0.5], ["Ta", "8c", 0.25, 0.25, 0.25], ["O", "24h", 0, 0.2538, 0.2538]], "relaxed_in": "r²SCAN", "starting_structure": "a calculated one from the Alexandria database"}, "ground_state": {"method": "r²SCAN", "program": "dft", "energy_above_hull_meV_per_atom": 26, "magnetic_order": "none"}, "notes_on_the_results": {"notes": ["The zone's boundary is listed only where a wave doubles the cell. The softest mode there has 56% of its kinetic energy on Ta and 37% on Ba, and moves the atoms mostly across the wavevector.", "The spectrum has no gap wider than 6 cm⁻¹.", "It's calculated as a metal, without LO–TO splitting, so if the real crystal has a gap, the top of each band of modes may be too low."]}, "run_times": {"this_property": ["r²SCAN single point (19 atoms, 432 k-points): 18 s on 4 vCPUs (AMD EPYC).", "r²SCAN single point, 17 runs: from 56 s (19 atoms, 432 k-points) to 4.0 min (38 atoms, 6×6×6 k-mesh) on 16 vCPUs, summing to 39 min.", "phonopy, phonon spectrum and thermal properties from given force constants (19 atoms): 1 s on 4 vCPUs (AMD EPYC).", "phonopy, phonon density of states from given force constants (19 atoms): 1 s on 4 vCPUs (AMD EPYC).", "phonopy, phonon dispersion from given force constants (19 atoms): 2 s on 4 vCPUs (AMD EPYC).", "Together these used 10 vCPU-hours."]}}